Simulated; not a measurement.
{"formula": "Sr2HfVO6", "space_group": "C2/m", "property": "Bader charges", "method": {"name": "r²SCAN+U (U = 1 eV on V), with Bader's analysis of the density", "program": "our DFT code", "known_error": "In our tests on over 100 crystals, our DFT code's and VASP's mean charges of an element differed by 0.01 e in the median, and by about 0.3 e at most, in perchlorates, where our DFT code's match a calculation with all the electrons."}, "notes": ["Sites are numbered by element in the order of the structure's list, and are given only where an element's atoms differ by 0.05 e or more.", "A Bader charge is not an oxidation state: in a salt it's usually smaller, and in an alloy it also counts how the atoms share the space.", "Our own script averages the atoms' charges, and gives any maximum of the density on a bond between two like atoms of a non-metal or metalloid to those atoms.", "The values leave out spin–orbit coupling.", "The remaining notes are on the crystal's structure and ground state.", "r²SCAN+U can choose the wrong magnetic order, or give one to a crystal that really has none.", "A U can give moments to a compound with one d electron that really has none, as it does the metal SrVO₃, and VO₂, whose ions really pair.", "With a U, an order of the d orbitals can distort a crystal far more than it really does."], "structure": {"cell": {"a": 7.81, "b": 8.077, "c": 5.577, "beta": 134.39}, "sites": [["Sr", "4g", 0, 0.2492, 0], ["Hf", "2c", 0, 0, 0.5], ["V", "2d", 0, 0.5, 0.5], ["O", "4h", 0, 0.2549, 0.5], ["O", "4i", 0.2183, 0, 0.0108], ["O", "4i", 0.3004, 0, 0.5739]], "relaxed_in": "r²SCAN+U (U = 1 eV on V)", "starting_structure": "a calculated one from the Materials Project"}, "values": {"mean_charges_e": {"Sr": 1.62, "Hf": 2.64, "V": 2.25, "O": -1.36}, "charges_of_unlike_sites_e": {"O1": -1.38, "O2": -1.37, "O3": -1.32}, "mean_basin_volumes_Å3": {"Sr": 15.8, "Hf": 9.6, "V": 6.7, "O": 12.9}}, "ground_state": {"method": "r²SCAN+U", "program": "our DFT code", "energy_above_hull_meV_per_atom": 22, "magnetic_order": "antiferromagnetic"}, "notes_on_the_results": {"notes": ["The remaining notes are on the crystal's structure and ground state.", "The crystal's relaxation began in space group Fm-3m with 10 atoms in the primitive cell, and didn't keep that symmetry."]}, "run_times": {"this_property": ["Our DFT code, r²SCAN+U single point with Bader charges (20 atoms, 192 k-points, spin-polarised): 2.6 min on 16 vCPUs (AMD EPYC)."]}}